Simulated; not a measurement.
{"material": "amorphous Ge₃₈Te₆₂", "family": "selector and phase-change alloys", "design": {"base": "Ge", "second": "Te", "second_percent": 62, "third": null, "third_percent": 0, "fourth": null, "fourth_percent": 0}, "nominal_atomic_percent": {"Ge": 38.0, "Te": 62.0}, "method": "One cell of this glass, which learned potentials quenched from the melt and DFT then relaxed. One cell's values scatter about the glass's. The melts were cooled under a load, which was chosen to bring six trial glasses near their measured densities. So fast a quench leaves more disorder than a real glass has, and the composition may really crystallise or unmix. VASP then calculated the cells in r²SCAN+rVV10 at one k-point, without spin. A cell counts as relaxed if no force is over 0.15 eV/Å. A learned potential proposes how the ions follow a strain or a field, and directions in which it slides are pinned. That can leave one cell's modulus a fifth too high. The moduli are Voigt's averages, an upper bound. Neighbours are counted within 0.4 Å of the sum of their covalent radii but not across four-membered rings, and their means are over the atoms. The mean bond length averages each kind of bond's median. The formation energy is from the elements' crystals and molecules, whose runs had their own cutoff and k-meshes, with no correction. The electrons' responses are plain r²SCAN's. The spectrum is of independent electrons on a finer mesh, with the empty bands raised by HSE06's shift. Tauc's line is fitted where α is 100,000 to 400,000 per cm. The index is at 1550 nm, from that spectrum alone. The index leaves out the defects' absorption, below the Tauc gap or under 0.25 eV in r²SCAN. A nearly gapless cell's index can be a fifth from the others'.", "check_against_measurements": {"summary": "Against measurements on chalcogenide films and glasses, this method's mean error, and its root-mean-square error in a change, were: density 3% low and 4% (32 cases, and 1 with no value); Young's modulus 14% low and 20% (32 cases); index 7% high and 11% (18 cases); dielectric constant κ 4% high and 24% (8 cases, and 2 with no value); Tauc gap 22% low and 29% (27 cases). Over amorphous materials of all sorts, they were 1% high and 2% for 50 bond lengths, and 1% high and 13% for 53 coordination numbers. Between like materials the Tauc gap did no better than predicting no change. There were too few cases to judge dielectric constant κ. No formation energy or thermal conductivity was compared.", "properties": {"density": {"bar": "met", "least_change_taken_as_resolved": "10%"}, "Young's modulus": {"bar": "missed, with an error in a change of 20%, against a bar of 13% and 44% for predicting no change", "least_change_taken_as_resolved": "22%"}, "refractive index": {"bar": "missed, with an error in a change of 11%, against a bar of 3.5% and 22% for predicting no change", "least_change_taken_as_resolved": "13%"}, "mean bond length": {"bar": "missed, with an error in a change of 2.7% among films, against a bar of 2% and 22% for predicting no change", "least_change_taken_as_resolved": "4%"}, "mean coordination number": {"bar": "missed, with an error in a change of 13% (15% among films), against a bar of 10% and 69% for predicting no change", "least_change_taken_as_resolved": "17%"}}, "failed": {"Tauc gap, between like materials": "an error in a change of 29%, against a bar of 9% and 24% for predicting no change"}}, "atoms_in_the_cell": {"Ge": 38, "Te": 62}, "density_g_per_cm3": 5.268, "youngs_modulus_gpa": 20.262, "mean_coordination": 2.76, "mean_bond_length_angstrom": 2.678, "formation_energy_ev_per_atom": 0.062, "refractive_index": 4.4, "tauc_gap_ev": 0.516, "bulk_modulus_gpa": 12.742, "shear_modulus_gpa": 8.203, "electronic_dielectric_constant": 15.222, "hse06_gap_between_levels_at_gamma_ev": 0.569, "failures": [], "structure_from_the_learned_potential": {"cubic_cell_side_angstrom": 14.873, "positions_angstrom": {"Ge": [[14.045, 14.323, 1.427], [10.954, 5.829, 13.254], [1.621, 5.351, 1.84], [2.967, 0.076, 0.907], [4.568, 4.91, 5.027], [8.333, 8.324, 3.612], [7.709, 1.296, 11.874], [5.674, 11.824, 5.016], [13.75, 0.189, 8.557], [9.308, 10.814, 9.239], [4.752, 6.118, 8.381], [5.318, 13.859, 3.466], [4.721, 0.846, 9.984], [4.644, 9.15, 2.722], [11.161, 6.592, 5.459], [2.957, 4.929, 9.588], [10.058, 10.029, 6.909], [12.217, 13.391, 0.116], [2.119, 3.014, 2.738], [8.32, 6.148, 7.393], [13.007, 11.792, 9.586], [4.667, 7.894, 11.683], [1.408, 6.973, 6.583], [12.814, 6.733, 1.303], [8.737, 0.038, 14.687], [6.718, 13.59, 7.694], [2.223, 8.831, 0.173], [10.322, 11.902, 12.731], [13.129, 3.108, 14.577], [13.01, 3.093, 10.875], [12.262, 3.324, 6.688], [7.887, 6.524, 14.28], [5.331, 7.218, 4.387], [14.873, 0.407, 4.864], [5.718, 4.132, 11.86], [2.992, 9.861, 11.5], [14.851, 8.889, 9.013], [1.796, 11.868, 2.502]], "Te": [[3.79, 10.869, 0.581], [2.051, 4.531, 5.717], [10.873, 7.638, 7.847], [0.946, 7.241, 3.573], [11.314, 14.68, 7.535], [12.125, 1.117, 5.213], [2.895, 2.372, 8.928], [3.643, 6.67, 0.788], [6.788, 11.476, 9.196], [13.827, 1.965, 2.054], [6.001, 4.214, 7.118], [14.118, 14.163, 10.967], [6.072, 4.41, 14.508], [5.439, 14.097, 0.803], [8.34, 2.635, 14.461], [6.501, 7.29, 9.894], [13.37, 5.229, 5.232], [1.084, 13.488, 14.681], [12.992, 5.571, 11.601], [0.989, 8.848, 12.786], [14.821, 1.808, 12.202], [10.664, 2.098, 10.623], [8.825, 5.686, 11.828], [9.516, 9.563, 11.551], [11.189, 0.572, 13.746], [0.669, 13.971, 7.118], [13.98, 13.006, 3.669], [0.175, 9.234, 1.781], [3.824, 8.054, 6.958], [3.584, 13.354, 9.882], [11.045, 4.656, 0.768], [10.098, 3.573, 8.142], [7.113, 10.359, 2.554], [6.117, 8.516, 13.718], [3.259, 10.612, 4.565], [14.301, 9.178, 6.454], [8.847, 13.935, 2.24], [0.655, 6.271, 9.124], [12.498, 11.347, 6.917], [8.396, 13.778, 5.696], [2.546, 2.476, 0.114], [10.41, 11.883, 1.236], [12.765, 9.327, 10.524], [4.322, 13.701, 6.744], [7.145, 0.979, 8.947], [2.02, 10.519, 9.19], [7.248, 6.187, 2.684], [9.334, 4.733, 5.295], [14.845, 5.435, 14.694], [4.926, 3.281, 3.065], [6.777, 0.98, 4.46], [10.622, 12.925, 10.132], [13.102, 11.568, 13.429], [3.974, 12.111, 12.47], [10.941, 8.417, 3.592], [14.215, 2.835, 8.447], [7.262, 8.325, 6.025], [7.651, 13.557, 12.742], [3.31, 5.511, 12.14], [4.978, 1.522, 12.477], [11.653, 8.147, 14.149], [2.754, 14.535, 3.511]]}}, "structure_relaxed_by_dft": {"cubic_cell_side_angstrom": 14.983, "positions_angstrom": {"Ge": [[14.246, 14.582, 1.409], [11.072, 5.898, 13.356], [1.579, 5.486, 2.035], [3.029, 0.195, 0.993], [4.63, 4.851, 5.167], [8.402, 8.343, 3.482], [7.665, 1.303, 11.794], [5.826, 11.716, 4.851], [13.887, 0.119, 8.587], [9.407, 10.864, 9.31], [4.747, 6.262, 8.514], [5.459, 13.887, 3.442], [4.515, 0.913, 10.186], [4.962, 9.156, 2.386], [11.14, 6.617, 5.476], [2.983, 5.113, 9.83], [10.119, 10.142, 6.905], [12.387, 13.618, 0.145], [2.154, 3.109, 2.904], [8.234, 6.271, 7.394], [13.182, 11.829, 9.573], [4.762, 8.042, 11.884], [1.389, 6.831, 6.501], [12.901, 6.862, 1.288], [8.801, 0.142, 14.72], [6.56, 13.46, 7.865], [2.254, 8.921, 0.158], [10.502, 12.048, 12.806], [13.285, 3.302, 14.724], [13.007, 3.019, 11.026], [12.253, 3.256, 6.771], [7.989, 6.56, 14.448], [5.261, 7.181, 4.251], [0.093, 0.603, 4.887], [5.766, 4.248, 11.996], [3.033, 9.942, 11.599], [0.098, 8.93, 9.198], [1.893, 12.051, 2.463]], "Te": [[3.89, 10.969, 0.49], [2.121, 4.325, 5.876], [10.917, 7.744, 7.828], [0.723, 7.448, 3.637], [11.466, 14.659, 7.515], [12.235, 1.084, 5.218], [2.868, 2.589, 8.99], [3.628, 6.73, 0.909], [6.901, 11.578, 9.632], [13.944, 2.1, 2.08], [6.075, 4.318, 7.385], [14.202, 14.222, 11.041], [6.218, 4.376, 14.667], [5.49, 14.354, 0.775], [8.558, 2.757, 14.318], [6.509, 7.402, 10.044], [13.324, 5.199, 5.295], [1.196, 13.716, 14.759], [13.165, 5.495, 11.781], [0.99, 8.923, 12.871], [14.792, 1.685, 12.413], [10.627, 2.11, 10.638], [8.904, 5.749, 11.947], [9.755, 9.638, 11.643], [11.244, 0.585, 13.777], [0.885, 14.336, 7.163], [14.216, 13.284, 3.68], [0.11, 9.339, 1.657], [3.772, 8.012, 6.889], [3.157, 13.691, 10.163], [11.138, 4.753, 0.805], [10.066, 3.619, 8.157], [7.487, 10.377, 2.173], [6.274, 8.601, 13.917], [3.386, 10.533, 4.28], [14.486, 9.212, 6.615], [8.982, 14.166, 2.181], [0.637, 6.218, 9.077], [12.656, 11.374, 6.901], [8.318, 13.709, 5.923], [2.57, 2.61, 0.234], [10.56, 12.107, 1.212], [12.876, 9.381, 10.599], [4.304, 12.899, 6.731], [6.845, 0.882, 8.937], [2.133, 10.569, 9.241], [7.322, 6.164, 2.614], [9.276, 4.791, 5.349], [0.012, 5.528, 14.889], [4.972, 3.172, 3.228], [6.745, 0.851, 4.746], [10.806, 12.964, 10.133], [13.298, 11.778, 13.594], [3.901, 12.249, 12.544], [11.035, 8.383, 3.551], [14.184, 2.789, 8.57], [7.161, 8.373, 5.866], [7.743, 13.713, 12.791], [3.352, 5.694, 12.392], [4.948, 1.655, 12.638], [11.783, 8.25, 14.205], [2.855, 14.561, 3.598]]}}, "run_times": ["melt and quench on a learned NEP in LAMMPS, and an anneal on PET-MAD-S 1.6, 6 runs (100 atoms): 1,000 to 1,334 s each on 4 vCPUs (AMD EPYC).", "r²SCAN+rVV10 relaxation in VASP, 4 runs (100 atoms): 1,297 to 2,132 s each on 16 vCPUs (AMD EPYC).", "r²SCAN response to a field in VASP, 2 runs (100 atoms): 1,858 to 4,070 s each on 16 vCPUs (AMD EPYC, Intel Xeon).", "r²SCAN+rVV10 force constants in VASP, 2 runs (100 atoms): 521 to 628 s each on 16 vCPUs (Intel Xeon).", "r²SCAN+rVV10 elastic constants in VASP, 4 runs (100 atoms): 1,036 to 1,435 s each on 16 vCPUs (AMD EPYC, Intel Xeon).", "HSE06 levels in VASP, 3 runs (100 atoms): 159 to 237 s each on 16 vCPUs (AMD EPYC, Intel Xeon).", "r²SCAN optical spectrum in VASP, 3 runs (100 atoms): 404 to 570 s each on 16 vCPUs (AMD EPYC, Intel Xeon).", "r²SCAN response to a field in VASP, with no result: 85 s on 16 vCPUs (Intel Xeon)."]}